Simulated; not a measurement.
{"formula": "Nd2NI3", "space_group": "C2/m", "property": "refractive index and optical absorption", "method": {"name": "r²SCAN+rVV10 by independent particles, moved to HSE06's gap, without excitons, local fields, phonons or spin–orbit coupling", "program": "our DFT code", "known_error": "We have no test with 4f electrons held in the core, and in our tests on 54 other crystals with direct gaps over 1.2 eV, it missed the refractive index measured below the gap by 3% on average."}, "notes": ["Local fields would lower the index and the absorption most for light polarised perpendicular to its layers. In our tests on four layered semiconductors, that index less the one within the layers was 0.2 to 0.6 too high, so a large birefringence may be half the real one, and a small one many times too small or of the wrong sign. If p, d or f levels of I form a band edge, spin–orbit coupling mixes them, which can brighten a weak or forbidden transition, though not one that parity forbids, and can shrink the spread between polarisations. The 4f electrons of Nd are held in the core, so every transition from or to them is missing, and the real crystal can absorb light below these onsets.", "The onsets share the error of HSE06's gap. In our tests on six semiconductors with 4f electrons in the core, HSE06's gap was narrower than the measured one, mostly an edge of absorption, by 0.35 eV on average and by up to 0.6.", "Coordinates of k are in the reciprocal axes of the conventional cell.", "The remaining notes are on the crystal's structure and ground state.", "Nd is calculated as trivalent, with its 4f electrons held in the core, so their moment and levels are left out. Its PAW file is pslibrary's, regenerated with an added f projector that was set by agreement with VASP.", "The gap of a halide in r²SCAN+rVV10 is typically 25 to 35% too narrow, by our tests.", "With spin–orbit coupling a gap in r²SCAN+rVV10 is usually too narrow, so it needn't be nearer the real one than the gap without.", "The ground state's values with spin–orbit coupling are our DFT code's without it, plus the changes that VASP finds in r²SCAN, since our DFT code can't add it with our PAW files that hold 4f electrons in the core."], "caution": "Some of these results are doubtful; see the notes after them.", "structure": {"cell": {"a": 18.671, "b": 4.109, "c": 12.028, "beta": 121.74}, "sites": [["Nd", "4i", 0.0756, 0, 0.4562], ["Nd", "4i", 0.3693, 0, 0.223], ["N", "4i", 0.0708, 0, 0.6485], ["I", "4i", 0.1624, 0, 0.014], ["I", "4i", 0.274, 0, 0.3806], ["I", "4i", 0.4533, 0, 0.7671]], "relaxed_in": "r²SCAN+rVV10", "starting_structure": "a calculated one from the Open Quantum Materials Database"}, "values": {"refractive_index_at_long_wavelengths": 2.29, "electronic_permittivity": 5.23, "refractive_index_at_589_nm": 2.44, "refractive_index_at_589_nm_by_polarisation": {"along b": 2.41, "at 25° from c": 2.42, "at 57° from a": 2.51}, "birefringence_at_long_wavelengths": 0.097, "birefringence_at_589_nm": 0.107, "abbe_number": null, "onset_of_direct_absorption_at_1_per_μm_eV": 2.27, "onset_above_band_gap_eV": 0.19, "onset_of_direct_absorption_at_10_per_μm_eV": 3.89, "direct_absorption_at_589_nm_per_μm": 0, "efficiency_of_an_ideal_solar_cell_0.5_μm_thick_by_direct_absorption_percent": 15.0}, "ground_state": {"method": "r²SCAN+rVV10", "program": "our DFT code", "energy_above_hull_meV_per_atom": 36, "magnetic_order_without_4f_moments": "none"}, "notes_on_the_results": {"notes": ["Every transition is moved up by 0.52 eV, which makes the least direct gap 2.14 eV, as in HSE06. The band gap in HSE06 is 2.09 eV, and without phonons nothing is absorbed between the two.", "The transition across r²SCAN+rVV10's least direct gap, at the zone-boundary point k = (1, 0, 0), is forbidden or nearly so: its Kane energy 2|p|²/m is under 0.01 eV. The first transition at that point whose mean Kane energy is 1 eV or more lies 2.49 eV higher.", "Some polarisation reaches 1 per μm at 2.23 eV, and at 2.46 eV all of them do, a spread of 0.22 eV. The first polarisation lies at 21° from a and the last at 21° from c, 79° apart.", "Up to 9 eV, the mean ε₂, smoothed by 0.1 eV, has a peak of 8.1 at 7.0 eV.", "The mean index rises by 0.0798 from 656 to 486 nm, for an Abbe number of 18.1, which doesn't count, since the crystal absorbs at or near those wavelengths.", "Sunlight (AM1.5G) offers 12.7 mA/cm² above the band gap of 2.09 eV, of which a film 500 nm thick on a mirror, with no reflection at its front, absorbs 9.2 by direct transitions. With only the radiative loss of a perfect absorber with that gap, a film's efficiency would be 15.0%.", "Spin–orbit coupling, which is left out, narrows the least direct gap by an estimated 0.19 eV, and may move the onsets by as much. The absorption at 589 nm could then be much stronger.", "The remaining notes are on the crystal's structure and ground state.", "The crystal lies 36 meV per atom above another structure of this formula, one built by analogy with a form of Gd₂NBr₃, in space group P-1.", "The ground state's band edges weren't searched for again with spin–orbit coupling, so its gap with that may be too wide."]}, "run_times": {"this_property": ["Our DFT code, HSE06 single point with band energies (12 atoms, 24 k-points, bands at 1 k-point): 2.7 min on 16 vCPUs (Intel Xeon).", "Our DFT code, r²SCAN+rVV10 single point with independent-particle optics (12 atoms, 48 k-points, 166 bands, k·p interpolation between the k-points): 3.0 min on 4 vCPUs (Intel Xeon).", "Our DFT code, r²SCAN+rVV10 single point with independent-particle optics (12 atoms, 48 k-points, 1 k-point for the optics, 44 empty bands): 91 s on 4 vCPUs (Intel Xeon).", "Together these used 61 vCPU-minutes."]}}